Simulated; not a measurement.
{"formula": "K2Ag2TiS4", "space_group": "P4_2/mcm", "property": "band gap", "method": {"name": "HSE06, without phonons or spin–orbit coupling, but for the values that name the coupling", "program": "dft", "known_error": "In our tests on nine compounds of Cu with an early transition metal, HSE06 was usually too wide, by 0.3 eV on average, and in two such oxides of Ag it was within 0.25."}, "structure": {"cell": {"a": 5.862, "c": 12.872}, "sites": [["K", "4i", 0.2617, 0.2617, 0], ["Ag", "4e", 0, 0.5, 0.25], ["Ti", "2b", 0, 0, 0.25], ["S", "8o", 0.2183, 0.2183, 0.3599]], "relaxed_in": "r²SCAN+rVV10", "starting_structure": "a calculated one from the Open Quantum Materials Database"}, "values": {"band_gap_eV": 2.3, "gap_type": "indirect", "valence_top_at": "M", "conduction_bottom_at": "Γ", "least_direct_gap_eV": 2.69, "least_direct_gap_at": "M", "band_gap_with_spin_orbit_eV": 2.29}, "ground_state": {"method": "r²SCAN+rVV10", "program": "dft", "energy_above_hull_meV_per_atom": 0, "band_gap_eV": 1.67, "magnetic_order": "none"}, "notes_on_the_results": {"notes": ["The gap with spin–orbit coupling is HSE06's, less the 0.01 eV that the coupling takes from the gap in r²SCAN on this structure."]}, "run_times": {"this_property": ["HSE06 single point (18 atoms, 32 k-points): 39 s on 16 vCPUs (Intel Xeon).", "r²SCAN single point, 2 runs (18 atoms): 21 s (32 k-points) and 33 s (100 k-points) on 4 vCPUs (Intel Xeon).", "r²SCAN single point with band energies (18 atoms, 32 k-points, bands at 25 k-points): 23 s on 16 vCPUs (Intel Xeon).", "r²SCAN single point with band energies (18 atoms, 32 k-points, bands at 6 k-points): 15 s on 4 vCPUs (Intel Xeon).", "r²SCAN+SOC single point with band energies (18 atoms, 32 k-points, with a search for the band edges over many further k-points): 11 s on 16 vCPUs (AMD EPYC).", "Together these used 24 vCPU-minutes.", "Of these, the runs added for a study of the band edges with spin–orbit coupling (methods run: r²SCAN, r²SCAN+SOC) used 14 vCPU-minutes.", "A calculation may also rest on runs that weren't added for it."]}}